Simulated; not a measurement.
{"formula": "Fr2TlBr3", "space_group": "C2/m", "property": "electric field gradients and quadrupole couplings", "method": {"name": "r²SCAN+rVV10", "program": "dft", "known_error": "In our tests on 74 crystals, 83 quadrupole couplings of various elements lay typically 10% from the measured ones, and within 25% four times in five, though small ones can be far off."}, "notes": ["The gradients are for atoms at rest. Vzz is the tensor's principal value of largest size. A coupling is the size of eQVzz/h, for the isotope's tabulated quadrupole moment Q (Stone, IAEA, INDC(NDS)-0833, 2021). A site's number counts its element's sites in the structure's order.", "Spin–orbit coupling is left out, which can move the gradients at and beside Tl. In our tests it moved some heavy elements' by next to nothing, and Bi's in Bi₂Se₃ by over half.", "The remaining notes are on the crystal's structure and ground state.", "Nearly all the compounds of Fr from which the hull is built are copies of like elements' compounds, so a missing competing phase is likelier than usual.", "Without spin–orbit coupling, the gap in r²SCAN+rVV10 of a halide of Tl or Pb is typically about 10% too narrow.", "With spin–orbit coupling a gap in r²SCAN+rVV10 is usually too narrow, so it needn't be nearer the real one than the gap without."], "structure": {"cell": {"a": 8.693, "b": 15.005, "c": 8.711, "beta": 109.41}, "sites": [["Fr", "2a", 0, 0, 0], ["Fr", "2d", 0, 0.5, 0.5], ["Fr", "4g", 0, 0.3412, 0], ["Tl", "4h", 0, 0.1688, 0.5], ["Br", "4i", 0.2189, 0, 0.7209], ["Br", "8j", 0.2453, 0.1766, 0.2675]], "relaxed_in": "r²SCAN+rVV10", "starting_structure": "a guess, made by putting other elements into another crystal's structure, with its cell estimated from like compounds, by learned potentials and a fit to DFT's volumes"}, "values": {"sites": {"Fr1": {"Vzz_1e21_V_per_m2": -13.0, "asymmetry": 0.69}, "Fr2": {"Vzz_1e21_V_per_m2": 13.2, "asymmetry": 0.25}, "Fr3": {"Vzz_1e21_V_per_m2": -9.75, "asymmetry": 0.01}, "Tl": {"Vzz_1e21_V_per_m2": 1.5, "asymmetry": 0.56}, "Br1": {"Vzz_1e21_V_per_m2": -4.08, "asymmetry": 0.15, "Vzz_axis": "towards a neighbouring Fr", "isotope": "79Br", "quadrupole_coupling_size_MHz": 30.5, "highest_NQR_line_MHz": 15.3}, "Br2": {"Vzz_1e21_V_per_m2": -3.77, "asymmetry": 0.06, "Vzz_axis": "towards a neighbouring Fr", "isotope": "79Br", "quadrupole_coupling_size_MHz": 28.1, "highest_NQR_line_MHz": 14.1}}}, "ground_state": {"method": "r²SCAN+rVV10", "program": "dft", "energy_above_hull_meV_per_atom": 61, "magnetic_order": "none"}, "notes_on_the_results": {"notes": ["By Löwdin's projections, Br1's p orbital along the axis of Vzz holds 1.92 electrons, and the two across it 1.86 each on average; Br2's p orbital along the axis of Vzz holds 1.92 electrons, and the two across it 1.86 each on average. These counts move charge from anions to cations, so they compare only between sites with like neighbours, and to about 0.03 electron. In our tests an imbalance of under 0.2 electron followed the gradient poorly.", "We haven't compared a gradient at Fr1, Fr2, Fr3 and Tl with measurement, so the known error doesn't cover it."]}, "run_times": {"this_property": ["r²SCAN+rVV10 single point with electric field gradients (12 atoms, 84 k-points): 8 s on 16 vCPUs (AMD EPYC).", "r²SCAN+rVV10 single point (12 atoms, 84 k-points): 24 s on 16 vCPUs (Intel Xeon).", "Together these used 8.5 vCPU-minutes."]}}